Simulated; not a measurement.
{"formula": "Rb4KNp3O12", "space_group": "I4/mmm", "property": "Bader charges", "method": {"name": "r²SCAN+U (U = 1 eV on Np), with Bader's analysis of the density", "program": "our DFT code", "known_error": "In our tests on over 100 crystals, our DFT code's and VASP's mean charges of an element differed by 0.01 e in the median, and by about 0.3 e at most, in perchlorates, where our DFT code's match a calculation with all the electrons."}, "notes": ["Sites are numbered by element in the order of the structure's list, and are given only where an element's atoms differ by 0.05 e or more.", "A Bader charge is not an oxidation state: in a salt it's usually smaller, and in an alloy it also counts how the atoms share the space.", "Our own script averages the atoms' charges, and gives any maximum of the density on a bond between two like atoms of a non-metal or metalloid to those atoms.", "The values leave out spin–orbit coupling.", "The remaining notes are on the crystal's structure and ground state.", "The ground state's moments on neptunium are the spins alone, without the orbital moments that spin–orbit coupling brings. The real moments on neptunium, and their order, may be quite different, or they may vanish.", "With spin–orbit coupling a gap in r²SCAN+U is usually too narrow, so it needn't be nearer the real one than the gap without.", "r²SCAN+U can choose the wrong magnetic order, or give one to a crystal that really has none.", "With a U, an order of the f orbitals can distort a crystal far more than it really does."], "structure": {"cell": {"a": 8.781, "c": 8.761}, "sites": [["Rb", "8f", 0.25, 0.25, 0.25], ["K", "2a", 0, 0, 0], ["Np", "2b", 0, 0, 0.5], ["Np", "4c", 0, 0.5, 0], ["O", "4d", 0, 0.5, 0.25], ["O", "4e", 0, 0, 0.2894], ["O", "8i", 0.2902, 0, 0], ["O", "8j", 0.2581, 0.5, 0]], "relaxed_in": "r²SCAN+U (U = 1 eV on Np)", "starting_structure": "a calculated one from the Alexandria database"}, "values": {"mean_charges_e": {"Rb": 0.87, "K": 0.86, "Np": 2.86, "O": -1.08}, "charges_of_unlike_sites_e": {"Np1": 2.94, "Np2": 2.83, "O1": -1.17, "O2": -0.97, "O3": -1.02, "O4": -1.14}, "mean_basin_volumes_Å3": {"Rb": 23.8, "K": 17.0, "Np": 13.9, "O": 15.3}}, "ground_state": {"method": "r²SCAN+U", "program": "our DFT code", "energy_above_hull_meV_per_atom": 0, "magnetic_order": "antiferromagnetic"}, "notes_on_the_results": {"notes": ["The remaining notes are on the crystal's structure and ground state.", "The crystal's relaxation began in space group Im-3m with 20 atoms in the primitive cell, and didn't keep that symmetry."]}, "run_times": {"this_property": ["Our DFT code, r²SCAN+U single point with Bader charges (20 atoms, 5×5×5 k-mesh, spin-polarised): 73 s on 16 vCPUs (Intel Xeon)."]}}